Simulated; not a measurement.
{"formula": "K3Bi2TiTe6", "space_group": "C2/m", "property": "refractive index and optical absorption", "method": {"name": "r²SCAN+rVV10 by independent particles, moved to HSE06's gap, without excitons, local fields, phonons or spin–orbit coupling", "program": "dft", "known_error": "We have no test on magnets, and in our tests on 54 other crystals with direct gaps over 1.2 eV, it missed the refractive index measured below the gap by 3% on average."}, "notes": ["Spin–orbit coupling, which is left out, may change the gap and this spectrum.", "HSE06 can hold up moments and open a false gap in a compound that is really a metal, as many with one d electron or a mixed valence are.", "The onsets share the error of HSE06's gap. In our tests on 44 magnetic insulators of 3d metals, HSE06 missed the measured gap, mostly an edge of absorption, by 0.7 eV on average, and was usually too wide.", "Coordinates of k are in the reciprocal axes of the conventional cell.", "The remaining notes are on the crystal's structure and ground state.", "Without spin–orbit coupling, the gap in r²SCAN+rVV10 of a compound of Pb, Bi or Po can be far wider than the real one, as it is in PbTe and Bi₂Te₃.", "r²SCAN+rVV10 can choose the wrong magnetic order, or give one to a crystal that really has none."], "caution": "Some of these results are doubtful; see the notes after them.", "values": {"refractive_index_at_long_wavelengths": 2.97, "electronic_permittivity": 8.81, "refractive_index_at_589_nm": 3.24, "refractive_index_at_589_nm_by_polarisation": {"perpendicular to the ab plane": 2.82, "along b": 3.32, "along a": 3.53}, "birefringence_at_long_wavelengths": 0.575, "birefringence_at_589_nm": 0.719, "abbe_number": null, "onset_of_direct_absorption_at_1_per_μm_eV": 1.64, "onset_above_band_gap_eV": 0.06, "onset_of_direct_absorption_at_10_per_μm_eV": 1.82, "direct_absorption_at_589_nm_per_μm": 2.9, "efficiency_of_an_ideal_solar_cell_0.5_μm_thick_by_direct_absorption_percent": 26.5}, "structure": {"cell": {"a": 7.668, "b": 13.359, "c": 8.457, "beta": 107.65}, "sites": [["K", "2a", 0, 0, 0], ["K", "4g", 0, 0.3236, 0], ["Bi", "4h", 0, 0.1665, 0.5], ["Ti", "2d", 0, 0.5, 0.5], ["Te", "4i", 0.2636, 0, 0.7077], ["Te", "8j", 0.2225, 0.3445, 0.7042]], "relaxed_in": "r²SCAN+rVV10", "starting_structure": "a calculated one from the Alexandria database"}, "ground_state": {"method": "r²SCAN+rVV10", "program": "dft", "energy_above_hull_meV_per_atom": 15, "magnetic_order": "ferromagnetic", "kind_of_order_is_decided_in_this_method": false}, "notes_on_the_results": {"notes": ["Every transition is moved up by 1.21 eV, which makes the least direct gap 1.63 eV, as in HSE06. The band gap in HSE06 is 1.58 eV, and without phonons nothing is absorbed between the two.", "The transition across r²SCAN+rVV10's least direct gap, at a point near k = (0.28, 0, 0.22), is weak: its Kane energy 2|p|²/m is 0.20 eV, as a mean over polarisations. The first transition at that point whose mean Kane energy is 1 eV or more lies 1.03 eV higher.", "Some polarisation reaches 1 per μm at 1.63 eV, and at 1.94 eV all of them do, a spread of 0.31 eV. The first polarisation lies at 5° from a and the last perpendicular to the ab plane, 85° apart.", "Up to 9 eV, the mean ε₂, smoothed by 0.1 eV, has peaks of 2.7 at 1.9 eV, 16 at 4.1 eV and 16 at 4.9 eV.", "Light of 589 nm lies above the direct gap, so the index there is the real part of a complex one, which we haven't tested and which can change fast with the wavelength. The mean index rises by 0.5024 from 656 to 486 nm, for an Abbe number of 4.5, which doesn't count, since the crystal absorbs at or near those wavelengths.", "Sunlight (AM1.5G) offers 26.2 mA/cm² above the band gap of 1.58 eV, of which a film 500 nm thick on a mirror, with no reflection at its front, absorbs 22.6. With only the radiative loss of a perfect absorber with that gap, a film's efficiency would be 26.5%. That is as uncertain as the absorption near the edge.", "The shift exceeds the gap that it corrects, so the strength of the absorption near the edge is uncertain. Where that absorption is strong, the index is uncertain too, even at long wavelengths. In a magnet one shift for all transitions is crude, and those within an ion's own shell, which colour many such crystals, are missing. With Bi, spin–orbit coupling could lower the edge by anything from almost nothing to about 1.2 eV, and no value from this spectrum is corrected for that. If p, d or f levels of Bi and Te form a band edge, spin–orbit coupling mixes them, which can brighten a weak or forbidden transition, though not one that parity forbids, and can shrink the spread between polarisations.", "The remaining notes are on the crystal's structure and ground state.", "The magnetic order is undecided, since the lowest states are too close to rank with confidence.", "The gap depends on the order: in r²SCAN+rVV10 and on the same k-points, another state, with opposed spins and no net moment, has a gap that is 0.08 eV wider."]}, "run_times": {"this_property": ["HSE06 single point with band energies (12 atoms, 3×3×3 k-mesh, bands at 10 k-points, spin-polarised): 82 s on 16 vCPUs (Intel Xeon).", "r²SCAN+rVV10 single point with independent-particle optics (12 atoms, 100 k-points, 159 bands, k·p interpolation between the k-points, spin-polarised): 85 s on 16 vCPUs (Intel Xeon).", "r²SCAN+rVV10 single point with independent-particle optics (12 atoms, 100 k-points, 1 k-point for the optics, 22 empty bands, spin-polarised): 81 s on 16 vCPUs (AMD EPYC).", "Together these used 66 vCPU-minutes."]}}